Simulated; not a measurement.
{"formula": "CrGeOS", "space_group": "Imm2", "property": "plasma frequency and Fermi velocity", "method": {"name": "r²SCAN+rVV10", "program": "The DFT code and BoltzTraP2 26.3.1", "known_error": "In our tests on 28 metals, its plasma frequencies missed the measured ones by 13% in the median and were mostly too high, most of all in the magnets Fe and FeSn, at 1.7 and 2.6 times the measured."}, "notes": ["BoltzTraP2 interpolated the bands from 3158 irreducible k-points. The sums over the Fermi surface are at 300 K, without spin–orbit coupling. The plasma frequency is Drude's, unscreened. All electrons are taken to have one mean free path λ, which isn't calculated. Correlations that make electrons heavier are left out.", "These are the figures of the magnetic order that is given, and can change much with that order.", "The remaining notes are on the crystal's structure and ground state.", "Without a U, r²SCAN+rVV10 can turn an insulating sulfide or selenide with moments into a metal, as r²SCAN did GaV₄S₈ in our tests, though most such metals had no gap in HSE06 either.", "r²SCAN+rVV10 can give a metal moments that are too large, or that the real one lacks, and can choose the wrong order."], "caution": "The crystal's structure or ground state is in some doubt; see the notes after the results.", "values": {"plasma_frequency_eV": 3.07, "rms_fermi_velocity_1e5_m_per_s": 4.1, "resistivity_times_mean_free_path_1e-16_ohm_m2": 24.3, "lowest_plasma_frequency_eV": 1.14, "highest_plasma_frequency_eV": 4.73, "resistivity_times_mean_free_path_along_best_axis_1e-16_ohm_m2": 11.6, "resistivity_times_mean_free_path_along_worst_axis_1e-16_ohm_m2": 107}, "structure": {"cell": {"a": 3.123, "b": 3.148, "c": 13.726}, "sites": [["Cr", "2a", 0, 0, 0], ["Ge", "2b", 0, 0.5, 0.2734], ["O", "2a", 0, 0, 0.858], ["S", "2a", 0, 0, 0.5555]], "relaxed_in": "r²SCAN+rVV10", "starting_structure": "a calculated one from the Alexandria database"}, "ground_state": {"method": "r²SCAN+rVV10", "program": "dft", "energy_above_hull_meV_per_atom": 459, "magnetic_order": "antiferromagnetic"}, "notes_on_the_results": {"notes": ["The plasma frequency is 4.73 eV along b, 2.14 along a and 1.14 along c, with a root mean square of 3.07. On their own k-mesh, these sums have 0.36 states per eV and atom at the Fermi level.", "The resistivity times λ is 11.6 × 10⁻¹⁶ Ω m² along b, 35.9 along a and 107 along c, with a harmonic mean of 24.3.", "The remaining notes are on the crystal's structure and ground state.", "Another structure of this formula, one from Alexandria in space group Cm, lies 73 meV per atom below the crystal."]}, "run_times": {"this_property": ["r²SCAN+rVV10 single point with band energies, 9 runs (8 atoms, 672 k-points, spin-polarised): from 28 s (bands at 183 k-points) to 93 s (bands at 1,053 k-points) on 16 vCPUs (Intel Xeon), summing to 8.6 min.", "BoltzTraP2, band interpolation and Boltzmann transport, 4 runs (8 atoms, 6 bands): from 4 s (183 irreducible k-points) to 62 s (3,158 irreducible k-points) on 4 vCPUs (AMD EPYC), summing to 77 s.", "Together these used 2.4 vCPU-hours."]}}